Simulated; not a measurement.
{"formula": "Ag3TaO4", "space_group": "C2/c", "property": "pair of antisites", "of": {"defect": "Ag and Ta on each other's sites", "charge": 0}, "method": {"name": "r²SCAN supercell, relaxed in a fixed cell", "program": "dft", "known_error": "It wasn't checked against measurement; in our tests larger cells changed it by up to 0.52 eV, and may change it by more where the two atoms aren't neighbours or leave their sites."}, "notes": ["Only the neutral defect was calculated, though in a crystal with a gap a charged one may cost less.", "An element's sites are numbered in the order in which the structure lists them.", "The values leave out spin–orbit coupling.", "The remaining notes are on the crystal's structure and ground state.", "r²SCAN puts Cu's and Ag's filled d levels too high, so such a compound's gap is typically 0.8 to 1.5 eV too narrow, and can close."], "structure": {"cell": {"a": 10.091, "b": 5.103, "c": 10.666, "beta": 115.65}, "sites": [["Ag", "4a", 0, 0, 0], ["Ag", "8f", 0.2304, 0.4526, 0.0875], ["Ta", "4e", 0, 0.5198, 0.25], ["O", "8f", 0.0866, 0.3093, 0.4085], ["O", "8f", 0.1389, 0.2704, 0.7289]], "relaxed_in": "r²SCAN", "starting_structure": "a calculated one from the Open Quantum Materials Database"}, "values": {"energy_to_exchange_two_nearby_atoms_eV": null}, "ground_state": {"method": "r²SCAN", "program": "dft", "energy_above_hull_meV_per_atom": 88, "magnetic_order": "none"}, "notes_on_the_results": {"notes": ["Its energy isn't settled. Of the 18 atoms over 5.0 Å away, it moves 1 by more than the 0.5 Å that is allowed. The largest such move is O's 0.54 Å, so the supercell may be too small for it, or the crystal unstable. In a supercell of 64 atoms that repeats every 10.2 Å, the calculation gave 1.79 eV for the exchange of Ag2–Ta (3.47 Å). A lone swap's energy in this crystal may be very different, so nothing here counts as a value. A learned potential (PET-OMat) gave DFT its first guess."]}, "run_times": {"this_property": ["The learned potential PET-OMat, relaxations of a supercell with an antisite pair (64 atoms, 5 defect positions): 2.5 min on 16 vCPUs (AMD EPYC).", "r²SCAN relaxation in a fixed cell, 4 runs (64 atoms, 6 k-points): from 29 s (7 steps) to 71 s (15 steps) on 16 vCPUs, summing to 3.0 min.", "r²SCAN single point, 7 runs (64 atoms): from 24 s (6 k-points, spin-polarised) to 37 s (16 k-points) on 16 vCPUs (AMD EPYC), summing to 3.5 min.", "r²SCAN single point, 2 runs (16 atoms): 8 s (24 k-points) and 10 s (64 k-points) on 4 vCPUs (AMD EPYC).", "Together these used 2.4 vCPU-hours.", "Its runs, timed or not, include those on the perfect crystal."]}}